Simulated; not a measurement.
{"formula": "Ba2ZnGa3", "space_group": "Cm", "property": "optical response and colour of a metal", "method": {"name": "r²SCAN", "program": "dft", "known_error": "In our tests on 21 metals, its reflectance near 633 nm missed the measured one by 4 percentage points in the median, but by 19 to 28 in copper, TiN and AuAl₂, and in an earlier test by 38 in VN."}, "notes": ["The spectrum is that of independent particles, without local fields or spin–orbit coupling. The free electrons' damping isn't calculated, but taken as 0.1 eV. The transitions between bands are smeared by 0.1 eV, and their lifetimes, which would smooth peaks and dips, are left out.", "A reflectance is a flat surface's at normal incidence, and the colour is that of its mirror reflection in daylight. They and ε are means over polarisations. The film is free-standing and has that mean ε, and the sunlight is AM1.5G. The sphere is far smaller than the wavelength, and a value for a range is a mean over photon energy.", "The lowest plasmon is taken as the first energy at which ε₁ rises through zero with an ε₂ under 2, or under 5 if that zero is sharp. The strongest peak of energy loss can lie far higher. Over 8 eV ε₁ often grazes zero, so the plasmon can be many eV wide, and another zero could have counted. Its energy hasn't been tested against measurement."], "values": {"unscreened_plasma_energy_of_free_electrons_eV": 3.18, "least_unscreened_plasma_energy_over_polarisations_eV": 2.96, "polarisation_of_plasmon_and_onset": "in the direction in which the crystal conducts best", "lowest_plasmon_eV": 10.8, "interband_onset_eV": null, "reflectance_percent": {"450 nm": 57, "550 nm": 54, "633 nm": 54, "650 nm": 54}, "permittivity_at_633_nm": {"ε1": 5.6, "ε2": 25}, "interband_ε2": {"0.5 eV": 24, "0.75 eV": 15, "1 eV": 16, "1.25 eV": 18, "1.5 eV": 24, "2 eV": 24, "3 eV": 19, "5 eV": 4.4}, "colour_CIELAB": {"L*": 79, "a*": 1, "b*": -3, "C*": 3}, "sunlight_absorbed_by_an_opaque_piece_percent": 46, "daylight_through_a_10_nm_film_percent": 18, "width_of_hyperbolic_range_eV": 0.0, "absorption_of_a_small_sphere_in_water_um2_per_um3": {"400 to 700 nm": 11, "700 to 1350 nm": 4.0}, "mean_interband_ε2_from_800_to_2500_nm": 18}, "structure": {"cell": {"a": 11.366, "b": 4.863, "c": 7.763, "beta": 133.77}, "sites": [["Ba", "2a", 0, 0, 0], ["Ba", "2a", 0.5035, 0, 0.3792], ["Zn", "2a", 0.1711, 0, 0.7734], ["Ga", "2a", 0.3285, 0, 0.6071], ["Ga", "2a", 0.675, 0, 0.953], ["Ga", "2a", 0.8275, 0, 0.4203]], "relaxed_in": "r²SCAN", "starting_structure": "a guess, made by putting other elements into another crystal's structure, and relaxing or resizing it with learned potentials"}, "ground_state": {"method": "r²SCAN", "program": "dft", "energy_above_hull_meV_per_atom": 41, "magnetic_order": "none"}, "notes_on_the_results": {"notes": ["The free electrons' plasma energy is 3.18 eV (3.3 at 57° from a, 3.3 along b and 3.0 at 13° from c). The plasmon is given for light polarised in the direction in which the crystal conducts best. That polarisation's ε₁ first rises through zero at 0.81 eV, but with an ε₂ of 9.7 that is too damped to count as a plasmon. The lowest zero that is sharp, or has little loss, is the plasmon at 10.80 eV.", "Up to 8 eV, the mean ε₂ of the transitions between bands has a local peak of 26 at 1.8 eV. For light polarised in the direction in which the crystal conducts best, the ε₂ of the transitions between bands is already over 1 at 0.3 eV, the lowest energy that is looked at, so no onset is given. A clear window, in which it stays under 1 just above the plasmon, is looked for only where the plasmon lies under 5 eV.", "At 633 nm, depending on the polarisation, the reflectance runs from 53 to 56%, a contrast of 4 points by the unrounded values.", "The absorption of a small sphere of it in water has no strong, clear peak between 0.5 and 5 eV, but rises to 124 μm² per μm³ by 5 eV. The sphere's plasmon needs ε₁ near −3.5 and a small ε₂.", "From 2.37 eV to 2.71 eV, ε₁ is negative for one polarisation and positive for another, and that is the widest of several such stretches. But to count as hyperbolic it has to be larger in size than ε₂ in both, and no such range is 0.05 eV wide. Within that stretch it comes nearest at 2.61 eV, where ε is −2.4 + 22i along b and 2.9 + 24i at 9° from a."]}, "run_times": {"this_property": ["r²SCAN single point with independent-particle optics (6 atoms, 384 k-points, 96-point k-mesh for the optics, 90 bands, k·p interpolation between the k-points): 79 s on 4 vCPUs (AMD EPYC)."]}}